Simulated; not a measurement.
{"property": "migration barrier, by several methods", "host": "HfO2", "host_structure": "monoclinic", "defect": "interstitial Sn", "charge": 0, "unpaired_electrons": 0, "definition": "The highest point of the lowest path that was found on which the guest can travel without end in at least one direction, counted from the defect's lowest form (a form is a relaxed local minimum), at a fixed charge and spin. As for diffusion in equilibrium, the path needn't pass through that form, though a guest that starts there has to get out of it first. The guest may take a host atom's site while that atom stays beside it (within 3.3 Å for the lowest form, unless the path has a lower one, and about 4.7 Å on the way, or 0.3 Å more in the larger cell). It leaves out the energy to form the defect, and any trapping at others. That path is r²SCAN's, for travel along [1 0 1]. A rough first look in r²SCAN tried the charges +4, +2 and 0. This one was taken as the lowest of those over part of the gap. It needn't be the stable one at a given Fermi level.", "in_every_method": "The structures are r²SCAN's, in fixed supercells on the host's r²SCAN lattice, and the other methods' values are at those. A method shares the doubts of those that it builds on. There is no zero-point, thermal or spin–orbit term, and the two functionals have no added dispersion term. The values are for supercells with no spin polarisation, and a state with opposite moments on two parts of the defect can be lower.", "check_against_measurements": "The only measured barriers of interstitials in oxides were of H, Li and He in TiO₂, SnO₂ and In₂O₃. The methods agreed far better with each other than with those. The search can miss a lower form or path, which no later method would mend, and a measured barrier can include trapping or be along a harder direction.", "methods": [{"method": "r²SCAN", "program": "dft", "how": "Plane-wave PAW DFT, on the host's r²SCAN lattice, with the supercell fixed and all atoms free. Forms were relaxed from many starts and joined by climbing-image elastic bands, in r²SCAN at 420 eV, in 96 sites with one mean-value k-point. The search then went on from its low forms and hops in 240 sites with the Γ point. In all it took 118 relaxations and 79 bands in r²SCAN. r²SCAN's barrier is from single points on the deciding structures, at 520 eV with one mean-value k-point. Those runs were made earlier, and aren't among the times below.", "known_error": "It missed 5 measured barriers in oxides by 0.42 eV on average (at worst 1.16 too low).", "barrier_eV": 2.16}, {"method": "HSE06", "program": "dft", "how": "r²SCAN's value, plus the change from r²SCAN to HSE06 in self-consistent single points, in 96 sites at 520 eV with one mean-value k-point.", "known_error": "It missed 5 measured barriers in oxides by 0.44 eV on average (at worst 1.17 too low).", "barrier_eV": 2.12}, {"method": "RPA+ on r²SCAN's orbitals", "program": "dft", "how": "r²SCAN's value, plus the change from r²SCAN to exact exchange with random-phase correlation and a local short-range correction, evaluated once on r²SCAN's orbitals. That is for the whole cell of 96 sites at 500 eV, without the cores' correlation, at the one k-point (½, ½, 0).", "known_error": "It missed 5 measured barriers in oxides by 0.47 eV on average (at worst 1.16 too low). Another k-point moved its change by up to 0.24 eV in a test with a small gap, and by 0.03 or less in four others.", "barrier_eV": 2.26, "each_run_with_its_scf": ["62.4 minutes on 60 vCPUs, with 39 GiB", "66.2 minutes on 60 vCPUs, with 39 GiB"]}, {"method": "RPA+ on HSE06's orbitals", "program": "dft", "how": "HSE06's value, plus the change from HSE06 to exact exchange with random-phase correlation and a local short-range correction, evaluated once on HSE06's orbitals. That is for the whole cell of 96 sites at 500 eV, without the cores' correlation, at the one k-point (½, ½, 0).", "known_error": "It missed 5 measured barriers in oxides by 0.47 eV on average (at worst 1.16 too low). Other k-points moved its change by up to 0.05 eV in five hops in Si and Ge.", "barrier_eV": 2.27, "each_run_with_its_scf": ["44.4 minutes on 60 vCPUs, with 62 GiB", "121.8 minutes on 60 vCPUs, with 63 GiB"]}, {"method": "CCSD(T) embedded in RPA+", "program": "dft", "how": "The value in RPA+ on HSE06's orbitals, plus the change when coupled cluster with singles, doubles and perturbative triples replaces it for 62 electrons on and around 1 Sn and 6 O, in the same cell and at the same k-point. It keeps about 8 to 11 virtual natural orbitals for each occupied one, with an MP2 correction for more. The rest of the crystal stays in RPA+.", "known_error": "It missed 5 measured barriers in oxides by 0.46 eV on average (at worst 1.13 too low). A larger region or more virtual orbitals moved it by up to 0.03 eV in five simple closed-shell hops.", "barrier_eV": 2.3, "each_run_with_its_scf_and_rpa": ["94.9 minutes on 60 vCPUs, with 62 GiB", "84.6 minutes on 60 vCPUs, with 63 GiB"]}], "warnings_in_those_runs": {"correlation_precision": "With these settings, the correlated method runs partly below double precision."}, "structures": {"about": "r²SCAN's places in the smaller cell, in Å, of the atoms near the change, at the minimum and then at the saddle, where like atoms are paired by nearness. The saddle needn't lie beside the minimum, so the arrows needn't show a single hop, and an atom's periodic image may be nearer to the guest than the place that is shown. A star marks CCSD(T)'s region.", "unit_cell_ang": [[5.114, 0.0, 0.0], [0.0, 5.182, 0.0], [-0.871, 0.0, 5.223]], "supercell_ang": [[-1.741, 0.0, 10.446], [9.357, 0.0, 5.223], [-0.871, 10.363, 5.223]], "atoms": ["Sn* 0.00 0.00 0.00 → -0.83 -0.22 -1.60", "O* 0.14 1.09 -1.95 → 0.50 1.39 -1.76", "O* 0.59 -1.98 -0.98 → 0.51 -1.68 -0.93", "O* -1.84 -1.31 -2.42 → -2.32 -1.73 -2.27", "O* -0.13 -1.08 1.95 → 0.05 -0.85 1.74", "O* -0.59 1.98 0.99 → -0.55 1.82 0.90", "O* -2.33 1.33 -2.64 → -2.46 1.43 -2.61", "Hf 1.97 -0.16 -1.66 → 1.99 -0.11 -1.57", "Hf -1.96 0.16 1.67 → -1.71 0.21 1.48", "Hf -0.75 0.24 -3.68 → -0.37 0.09 -4.23", "O -2.49 -1.37 0.19 → -2.39 -1.40 0.25", "Hf -1.28 2.43 -1.04 → -1.23 2.43 -1.01", "Hf -3.46 -0.23 -1.47 → -3.58 -0.19 -1.46", "O 2.49 1.37 -0.18 → 2.43 1.28 -0.08", "O 1.01 -0.82 -3.42 → 1.30 -0.71 -3.54", "Hf -1.24 -2.86 -1.08 → -1.34 -3.05 -1.03", "Hf 1.29 -2.43 1.05 → 1.24 -2.36 1.07", "O -2.94 1.27 -0.04 → -2.99 1.28 -0.01", "O 2.94 -1.27 0.05 → 2.82 -1.24 0.08"]}, "run_times": ["r²SCAN single point, in the DFT code, 2 runs (97 atoms): 13 s each on 16 vCPUs (AMD EPYC).", "HSE06 single point, in the DFT code, 2 runs (97 atoms): 97 to 99 s each on 16 vCPUs (AMD EPYC).", "RPA+ single point on r²SCAN's orbitals, in the DFT code, 2 runs (97 atoms): 3,744 to 3,976 s each on 60 vCPUs (Intel Xeon).", "RPA+ single point on HSE06's orbitals, in the DFT code, 2 runs (97 atoms): 2,667 to 7,310 s each on 60 vCPUs (AMD EPYC, Intel Xeon).", "CCSD(T) within RPA+ single point on HSE06's orbitals, in the DFT code, 2 runs (97 atoms): 5,078 to 5,697 s each on 60 vCPUs (AMD EPYC)."]}